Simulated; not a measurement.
{"material": "P4/mmm TiAl(101) on Pm-3n Nb₃Pt(111)", "family": "joints between two conductors", "design": {"substrate": "Nb3Pt", "film": "TiAl", "fit": 1}, "method": "One abrupt interface between two stoichiometric slabs in vacuum, at 0 K, with the film strained to the substrate. Indices are on the axes of each space group's standard setting. Each crystal was relaxed beforehand in r²SCAN+rVV10 in VASP. The learned potential PET-MAD ranked its faces and endings, and with D3 chose the arrangement, and but for magnetic metals and some other magnets set the film's thinning and inner displacements and each slab's far face, which DFT holds as they are. r²SCAN+rVV10 in our DFT code (PAW, 480 eV, dipole correction) relaxed up to 6 Å on each side of the interface, and the same atoms of each slab alone, for up to three pairs of endings. The values are those of the pair with the highest work of separation less the cost of its two cuts, which is the potential's less what the bare slabs gain in DFT.", "check_against_measurements": {"summary": "The works were compared with published values for 30 pairs. The 6 pairs of solid elements, whose values rest on estimated surface energies, were 0.27 J/m² off (root mean square), but the 24 of a metal on a carbide, nitride or boride, mostly measured as liquid drops and then raised by 28% (the median by which the solid metals' calculated surface energies exceed their liquids' measured surface tensions), were 1.3 J/m² too high on average, and their differences hardly beat predicting none (1.15 against 1.26 J/m²). The work functions of 41 faces, nearly all of elements, were 0.31 eV off, and 0.11 eV too low on average. Works between other compounds, and the distance, are unchecked. About a fifth of the library was added after this comparison: most of its magnets, ordered alloys and semimetals, every crystal of over 24 atoms, and those with Pr, Nd or a noble gas.", "properties": {"work of separation": {"bar": "missed, with an error in a change of 1.18 J/m², against a bar of 0.45 and 1.44 for predicting no change", "least_change_taken_as_resolved": "1.45 J/m²"}, "contact potential": {"bar": "missed, with an error in a change of 0.41 eV, against a bar of 0.30 and 0.82 for predicting no change", "least_change_taken_as_resolved": "0.45 eV"}}}, "warnings": ["Nothing tests how far the two crystals would react in time, or whether this interface could be grown. Other faces, endings or oxygen contents can give very different values."], "substrate": {"formula": "Nb3Pt", "space_group": "Pm-3n", "lattice_lengths_A": [5.159, 5.159, 5.159], "face": "(111)", "cells_in_the_ending": 1, "outer_planes_before_relaxing": "Pt, Nb₃ at 0.7 Å, Pt at 1.5 Å, Nb₃ at 2.2 Å", "on_the_relaxed_bare_face": "each element's outermost atom lies at a depth of 0.0 Å for Pt and 0.5 Å for Nb", "bare_work_function_eV": 4.01}, "film": {"formula": "TiAl", "space_group": "P4/mmm", "lattice_lengths_A": [2.806, 2.806, 4.061], "face": "(101)", "cells_in_the_ending": 1, "outer_planes_before_relaxing": "TiAl, TiAl at 2.3 Å", "on_the_relaxed_bare_face": "each element's outermost atom lies at a depth of 0.0 Å for Al and 0.2 Å for Ti", "note": "The lattice lengths are the unstrained crystal's, and the bare levels the strained film's.", "bare_work_function_eV": 4.45}, "fit": "7 cells of TiAl(101) on 2 of Nb₃Pt(111), with [12-1] along [10-1], in 92.2 Å² and 134 atoms; the film is strained by −1.7% and −3.2% in the plane and +1.0% along its normal", "values": {"work_of_separation_J_per_m2": 4.14, "shortest_distance_across_A": 2.5, "contact_potential_eV": 0.44}, "standard_errors": {}, "definitions": {"work_of_separation_J_per_m2": "The energy to part the interface into two relaxed slabs, with the film still strained.", "shortest_distance_across_A": "The shortest distance between an atom of the substrate and one of the film.", "contact_potential_eV": "The film's work function less the substrate's, on the bare faces that join."}, "search": ["the learned potential PET-MAD, with D3's dispersion, relaxed 64 placings of 2 pairs of endings, and has a work of separation of 4.36 J/m² for this one", "Nb₃Pt ends, before relaxing and in one cell of its face, in Pt, Nb₃ at 0.7 Å, Pt at 1.5 Å, Nb₃ at 2.2 Å", "TiAl ends, before relaxing and in one cell of its face, in TiAl, TiAl at 2.3 Å", "TiAl's (101) is (111) on the fcc-like axes that are often used for it"], "other_endings": ["in the same DFT with Nb₃Pt ending in Nb₃, Pt at 0.7 Å, Nb₃ at 1.5 Å, Pt at 2.2 Å, which ranks 0.29 J/m² behind: contact potential +0.55 eV and work of separation 3.83 J/m², with a bare work function of 3.90 eV for Nb₃Pt and Ti–Nb nearest across (its joined cell's furthest atom, of Al, moved 1.10 Å)"], "bonding": "shortest distance across 2.50 Å (Al–Pt, the film's atom first); contacts within 1.17 times their covalent radii and 0.7 Å of both atoms' shortest: Al–Pt 6.5 per nm² at 2.50–2.85 Å, Ti–Pt 8.7 per nm² at 2.58–3.18 Å, Ti–Nb 13.0 per nm² at 2.59–3.36 Å, Al–Nb 16.3 per nm² at 2.67–3.33 Å", "structure": {"cell_A": [[7.296, 0.0, 0.0], [0.0, 12.637, 0.0], [0.0, 0.0, 35.84]], "symbols": "Nb Nb Nb Pt Nb Nb Nb Pt Nb Nb Nb Pt Nb Nb Nb Pt Nb Nb Nb Pt Nb Nb Nb Pt Nb Nb Nb Pt Nb Nb Nb Pt Nb Nb Nb Pt Nb Nb Nb Pt Nb Nb Nb Pt Nb Nb Nb Pt Nb Nb Nb Pt Nb Nb Nb Pt Nb Nb Nb Pt Nb Nb Nb Pt Ti Al Ti Al Ti Al Ti Al Ti Al Ti Al Ti Al Ti Al Ti Al Ti Al Ti Al Ti Al Ti Al Ti Al Ti Al Ti Al Ti Al Ti Al Ti Al Ti Al Ti Al Ti Al Ti Al Ti Al Ti Al Ti Al Ti Al Ti Al Ti Al Ti Al Ti Al Ti Al Ti Al Ti Al Ti Al", "substrate_atoms": 64, "positions_from_the_learned_potential_A": [[3.01, 4.71, 7.01], [5.36, 6.58, 7.02], [6.22, 1.36, 7.02], [3.64, 2.11, 7.62], [0.98, 5.72, 8.25], [5.5, 4.31, 8.26], [0.81, 2.62, 8.26], [0.0, 0.0, 9.26], [2.76, 0.49, 9.76], [5.48, 2.15, 9.76], [2.69, 3.68, 9.76], [7.29, 4.21, 10.55], [0.93, 1.61, 11.29], [5.44, 0.0, 11.29], [4.57, 4.71, 11.29], [3.65, 2.11, 12.0], [6.38, 2.61, 12.75], [1.84, 4.23, 12.74], [6.35, 5.8, 12.75], [0.01, 12.64, 13.5], [4.54, 3.66, 14.25], [1.85, 2.11, 14.24], [4.58, 0.52, 14.23], [0.01, 4.22, 14.9], [2.7, 4.71, 15.71], [1.89, 0.0, 15.68], [6.38, 1.61, 15.71], [3.66, 2.07, 16.54], [0.89, 5.78, 17.16], [5.54, 4.22, 17.06], [0.96, 2.64, 17.17], [7.28, 0.01, 17.71], [6.66, 11.02, 7.01], [1.71, 0.26, 7.02], [2.57, 7.68, 7.02], [7.29, 8.42, 7.62], [4.63, 12.04, 8.25], [1.85, 10.63, 8.26], [4.45, 8.93, 8.26], [3.65, 6.32, 9.26], [6.41, 6.81, 9.76], [1.83, 8.47, 9.76], [6.34, 10.0, 9.76], [3.65, 10.53, 10.55], [4.58, 7.93, 11.29], [1.79, 6.32, 11.29], [0.92, 11.03, 11.29], [0.0, 8.42, 12.0], [2.74, 8.93, 12.74], [5.49, 10.54, 12.74], [2.73, 12.12, 12.74], [3.62, 6.32, 13.5], [0.89, 9.98, 14.25], [5.47, 8.42, 14.25], [0.86, 6.9, 14.29], [3.64, 10.53, 14.93], [6.39, 10.96, 15.69], [5.48, 6.37, 15.73], [2.65, 7.95, 15.71], [7.27, 8.46, 16.67], [4.58, 12.04, 17.15], [1.83, 10.56, 17.19], [4.48, 8.97, 17.14], [3.63, 6.3, 17.72], [0.52, 5.67, 28.69], [3.12, 4.78, 28.83], [2.61, 3.26, 26.38], [2.09, 5.97, 26.4], [1.59, 4.45, 24.08], [1.06, 7.16, 24.08], [0.49, 5.64, 21.76], [3.15, 4.71, 21.76], [2.71, 3.42, 18.91], [2.04, 6.0, 19.64], [5.73, 3.87, 28.69], [1.03, 2.98, 28.83], [0.53, 1.45, 26.38], [0.01, 4.16, 26.4], [6.8, 2.64, 24.08], [6.28, 5.35, 24.08], [5.8, 3.75, 21.76], [1.17, 2.97, 21.79], [0.5, 1.54, 19.72], [0.02, 4.18, 19.32], [2.6, 7.48, 28.69], [5.2, 6.59, 28.83], [4.7, 5.06, 26.38], [4.18, 7.77, 26.4], [3.67, 6.25, 24.08], [3.15, 8.96, 24.08], [2.63, 7.47, 21.8], [5.25, 6.55, 21.75], [4.72, 4.97, 19.63], [4.19, 7.81, 19.62], [6.77, 11.09, 28.69], [2.07, 10.2, 28.83], [1.57, 8.67, 26.38], [1.05, 11.38, 26.4], [0.54, 9.86, 24.08], [0.02, 12.57, 24.08], [6.79, 11.06, 21.81], [2.11, 10.12, 21.77], [1.67, 8.56, 19.02], [1.05, 11.35, 19.65], [4.69, 9.28, 28.69], [7.29, 8.39, 28.83], [6.78, 6.87, 26.38], [6.26, 9.58, 26.4], [5.75, 8.06, 24.08], [5.23, 10.77, 24.08], [4.75, 9.29, 21.78], [0.04, 8.36, 21.57], [6.64, 6.88, 19.09], [6.38, 9.82, 18.86], [1.56, 0.26, 28.69], [4.16, 12.0, 28.83], [3.66, 10.48, 26.38], [3.14, 0.55, 26.4], [2.63, 11.67, 24.08], [2.11, 1.74, 24.08], [1.65, 0.23, 21.77], [4.16, 11.93, 21.86], [3.66, 10.55, 19.43], [2.82, 0.6, 18.74], [3.65, 2.06, 28.69], [6.24, 1.17, 28.83], [5.74, 12.29, 26.38], [5.22, 2.36, 26.4], [4.71, 0.84, 24.08], [4.19, 3.55, 24.08], [3.74, 1.98, 21.35], [6.32, 1.11, 21.9], [5.63, 12.35, 19.74], [5.25, 2.16, 18.7]], "relaxed_positions_A": [[3.01, 4.71, 7.01], [5.36, 6.58, 7.02], [6.22, 1.36, 7.02], [3.64, 2.11, 7.62], [0.98, 5.72, 8.25], [5.5, 4.31, 8.26], [0.81, 2.62, 8.26], [0.0, 0.0, 9.26], [2.76, 0.49, 9.76], [5.48, 2.15, 9.76], [2.69, 3.68, 9.76], [7.29, 4.21, 10.55], [0.93, 1.61, 11.29], [5.44, 0.0, 11.29], [4.57, 4.71, 11.29], [3.65, 2.11, 12.0], [6.37, 2.61, 12.76], [1.85, 4.22, 12.76], [6.36, 5.81, 12.77], [0.01, 12.64, 13.51], [4.57, 3.69, 14.28], [1.83, 2.12, 14.25], [4.57, 0.51, 14.27], [0.02, 4.22, 14.9], [2.72, 4.72, 15.74], [1.88, 0.02, 15.72], [6.37, 1.61, 15.74], [3.63, 2.11, 16.52], [0.89, 5.78, 17.2], [5.56, 4.23, 17.12], [0.92, 2.67, 17.19], [7.26, 0.04, 17.75], [6.66, 11.02, 7.01], [1.71, 0.26, 7.02], [2.57, 7.68, 7.02], [7.29, 8.42, 7.62], [4.63, 12.04, 8.25], [1.85, 10.63, 8.26], [4.45, 8.93, 8.26], [3.65, 6.32, 9.26], [6.41, 6.81, 9.76], [1.83, 8.47, 9.76], [6.34, 10.0, 9.76], [3.65, 10.53, 10.55], [4.58, 7.93, 11.29], [1.79, 6.32, 11.29], [0.92, 11.03, 11.29], [0.0, 8.42, 12.0], [2.73, 8.93, 12.75], [5.48, 10.54, 12.76], [2.72, 12.13, 12.77], [3.64, 6.33, 13.53], [0.9, 10.01, 14.29], [5.46, 8.43, 14.28], [0.89, 6.88, 14.29], [3.63, 10.52, 14.94], [6.39, 11.02, 15.71], [5.52, 6.37, 15.74], [2.66, 7.95, 15.77], [7.27, 8.46, 16.6], [4.56, 12.07, 17.17], [1.84, 10.59, 17.22], [4.48, 8.98, 17.2], [3.64, 6.29, 17.76], [0.51, 5.69, 28.77], [3.11, 4.8, 28.91], [2.61, 3.27, 26.47], [2.09, 5.98, 26.49], [1.58, 4.46, 24.16], [1.06, 7.17, 24.16], [0.49, 5.65, 21.86], [3.15, 4.72, 21.84], [2.72, 3.47, 18.86], [2.04, 6.0, 19.69], [5.72, 3.88, 28.77], [1.02, 2.99, 28.91], [0.52, 1.47, 26.47], [0.0, 4.18, 26.49], [6.79, 2.66, 24.16], [6.27, 5.37, 24.16], [5.8, 3.77, 21.85], [1.16, 2.97, 21.87], [0.46, 1.55, 19.78], [0.03, 4.19, 19.38], [2.6, 7.49, 28.77], [5.19, 6.6, 28.91], [4.69, 5.08, 26.47], [4.17, 7.79, 26.49], [3.66, 6.27, 24.16], [3.14, 8.98, 24.16], [2.63, 7.47, 21.87], [5.24, 6.57, 21.82], [4.73, 4.97, 19.69], [4.17, 7.81, 19.68], [6.76, 11.1, 28.77], [2.07, 10.21, 28.91], [1.56, 8.69, 26.47], [1.04, 11.4, 26.49], [0.53, 9.88, 24.16], [0.01, 12.59, 24.16], [6.77, 11.09, 21.91], [2.1, 10.14, 21.82], [1.68, 8.51, 18.93], [1.02, 11.38, 19.7], [4.68, 9.3, 28.77], [7.28, 8.41, 28.91], [6.77, 6.88, 26.47], [6.26, 9.59, 26.49], [5.75, 8.07, 24.16], [5.22, 10.78, 24.16], [4.75, 9.29, 21.85], [0.04, 8.38, 21.6], [6.62, 6.88, 19.11], [6.41, 9.76, 18.94], [1.55, 0.27, 28.77], [4.15, 12.02, 28.91], [3.65, 10.49, 26.47], [3.13, 0.57, 26.49], [2.62, 11.68, 24.16], [2.1, 1.76, 24.16], [1.65, 0.23, 21.84], [4.16, 11.94, 21.93], [3.64, 10.56, 19.48], [2.81, 0.64, 18.83], [3.64, 2.08, 28.77], [6.23, 1.18, 28.91], [5.73, 12.3, 26.47], [5.21, 2.37, 26.49], [4.7, 0.85, 24.16], [4.18, 3.56, 24.16], [3.74, 1.99, 21.36], [6.29, 1.11, 21.96], [5.62, 12.31, 19.77], [5.18, 2.16, 18.76]], "largest_force_eV_per_A": 0.031}, "run_times": ["structure search with the learned potential PET-MAD and D3 (134 atoms): 238 s on 16 vCPUs (AMD EPYC).", "r²SCAN+rVV10 relaxation of a slab in our DFT code, 5 runs (64 to 134 atoms): 68 to 361 s each on 16 vCPUs (Intel Xeon).", "r²SCAN+rVV10 single point of a slab in our DFT code, 2 runs (134 atoms): 334 to 510 s each on 60 vCPUs (Intel Xeon).", "r²SCAN+rVV10 single point of a slab in our DFT code, 3 runs (64 to 70 atoms): 122 to 337 s each on 16 vCPUs (Intel Xeon)."]}